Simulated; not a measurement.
{"formula": "Ag2Ga4Al", "space_group": "R-3m", "property": "orbital make-up of the electronic states", "method": {"name": "r²SCAN, with Löwdin's projections of the states", "program": "our DFT code", "known_error": "In our tests on 61 crystals, our DFT code and VASP agreed within 0.05 eV on a centre and 1 point on a share nine times in ten, but another choice of orbitals often changes a share by 10 to 60% of itself, and typically moves a centre by 0.1 eV, or by 0.3 for an early metal's d and 0.7 for a metal's p."}, "notes": ["Our DFT code projects the states on free atoms' orbitals, made orthogonal by Löwdin's method, and our own script averages over energy, so counts and shares are approximate.", "A shell's centre is the mean energy of the middle 80% of its filled states, over all its element's atoms, and its marks are the means around their 10% and 90% points. Its count includes its share of the bonds, so a formally empty shell has one too.", "Energies are from the Fermi level, and states are counted down to −12 eV, or −17 for Ga 4s, Ga 4p and Al 3p. A shell may have gaps between its marks, so its centre is a mean and needn't be a level. Weight in a distant band can pull a mark far out, and the centre too.", "Densities of states are of both spins, and are converged to about 5%, except beside narrow peaks and in dips. Those at the Fermi level are averaged over about 0.1 eV, so beside a steep edge they take in its tail.", "The rest of the states lies in shells that aren't named, such as most elements' outer s, or in no orbital, as between the atoms. Most metals' empty p shells aren't projected on, so their neighbours' counts and shares take in part of that weight."], "structure": {"cell": {"a": 3.078, "c": 44.198}, "sites": [["Ag", "6c", 0, 0, 0.239], ["Ga", "6c", 0, 0, 0.1434], ["Ga", "6c", 0, 0, 0.3797], ["Al", "3a", 0, 0, 0]], "relaxed_in": "r²SCAN", "starting_structure": "a calculated one from the Alexandria database"}, "values": {"filled_shells": {"Ag 4d": {"electrons_per_atom": 9.8, "centre_eV": -5.49, "lower_mark_eV": -6.6, "upper_mark_eV": -4.3}, "Ga 4s": {"electrons_per_atom": 1.2, "centre_eV": -5.87, "lower_mark_eV": -10.2, "upper_mark_eV": -1.2}, "Ga 4p": {"electrons_per_atom": 2.1, "centre_eV": -4.22, "lower_mark_eV": -8.9, "upper_mark_eV": -0.9}, "Al 3p": {"electrons_per_atom": 1.9, "centre_eV": -4.94, "lower_mark_eV": -9.7, "upper_mark_eV": -0.9}}, "states_at_the_fermi_level_per_eV_per_atom": 0.24, "mean_states_per_eV_per_atom_in_ranges_from_the_fermi_level": {"−1.5 to 0 eV": 0.29, "−0.3 to 0 eV": 0.23, "0 to 0.3 eV": 0.33, "0 to 1.5 eV": 0.35}, "shares_at_the_fermi_level_percent": {"Ga 4p": 49, "Ga 4s": 23, "Al 3p": 11, "Ag 4d": 5, "the rest": 12}, "states_at_the_fermi_level_per_eV_per_atom_of_its_element": {"Ag 4d": 0.044, "Ga 4s": 0.094, "Ga 4p": 0.2, "Al 3p": 0.18}}, "ground_state": {"method": "r²SCAN", "program": "our DFT code", "energy_above_hull_meV_per_atom": 97, "magnetic_order": "none"}, "notes_on_the_results": {"notes": ["Within 1.5 eV of the Fermi level the density of states, per eV and atom and averaged over about 0.1 eV, is highest (0.39) at −0.75 eV. Within 1.5 eV of the Fermi level it is lowest (0.22) at −0.10 eV."]}, "run_times": {"this_property": ["Our DFT code, r²SCAN single point with density of states (7 atoms, 13×13×13 k-mesh, 25×25×25 k-mesh for the density of states): 39 s on 16 vCPUs (AMD EPYC)."]}}